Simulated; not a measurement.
{"formula": "CoPSe", "space_group": "Pca2_1", "property": "band gap under pressure", "method": {"name": "r²SCAN, from cells of slightly less and more volume with the shape and atoms relaxed, at 0 K", "program": "dft", "known_error": "In our tests of r²SCAN on nine mostly stiff crystals without moments, the gap's dE/d ln V was on average 1.0 eV from the measured one and its dE/dP 7 meV per GPa, though a soft crystal's error per GPa can be many times that."}, "caution": "Some of these results are doubtful; see the notes after them.", "structure": {"cell": {"a": 5.578, "b": 5.615, "c": 5.566}, "sites": [["Co", "4a", 0.0127, 0.2337, 0], ["P", "4a", 0.12, 0.1228, 0.3755], ["Se", "4a", 0.1176, 0.6371, 0.1126]], "relaxed_in": "r²SCAN", "starting_structure": "a calculated one from the Alexandria database"}, "values": {"gap_slope_with_pressure_meV_per_GPa": 4.8, "gap_slope_with_log_volume_eV": -0.67, "least_direct_gap_slope_with_log_volume_eV": -0.33, "hydrostatic_bulk_modulus_GPa": 142}, "ground_state": {"method": "r²SCAN", "program": "dft", "energy_above_hull_meV_per_atom": 22, "band_gap_eV": 1.07, "magnetic_order": "none"}, "notes_on_the_results": {"notes": ["With 2% less and more volume (steps of 0.02 in ln V), and the shape and atoms relaxed, the pressure changes by +2.98 and −2.69 GPa, which is a bulk modulus of 142 GPa. Each 1% of volume changes a by 0.32%, b by 0.36% and c by 0.32%.", "The r²SCAN gap changes by +13 meV when squeezed and by −14 meV when stretched, so dE/d ln V is −0.67 eV and dE/dP is 4.8 meV per GPa.", "The least direct gap changes by +6 meV when squeezed and by −7 meV when stretched, so its dE/d ln V is −0.33 eV and its dE/dP is 2.4 meV per GPa.", "A slope of under 1 eV in the volume is within the method's error, so even its sign is unsure.", "The remaining notes are on the crystal's structure and ground state.", "The crystal lies 22 meV per atom above another structure of this formula, one from the Materials Project in space group Pbca.", "At its size, the gap in r²SCAN is typically 20 to 40% too narrow, by our tests, and can be under half the real one."]}, "run_times": {"this_property": ["r²SCAN relaxation in a fixed cell, 6 runs (12 atoms, 250 k-points): from 17 s (3 steps) to 35 s (4 steps) on 16 vCPUs (Intel Xeon), summing to 2.4 min.", "r²SCAN single point with band energies, 3 runs (12 atoms, 54 k-points): from 35 s (bands at 56 k-points) to 43 s (bands at 46 k-points) on 4 vCPUs (Intel Xeon), summing to 1.9 min.", "Together these used 45 vCPU-minutes."]}}